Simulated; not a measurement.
{"formula": "CaLaRhPd", "space_group": "Amm2", "property": "Bader charges", "method": {"name": "r²SCAN, with Bader's analysis of the density", "program": "our DFT code", "known_error": "In our tests on over 100 crystals, our DFT code's and VASP's mean charges of an element differed by 0.01 e in the median, and by about 0.3 e at most, in perchlorates, where our DFT code's match a calculation with all the electrons."}, "notes": ["A Bader charge is not an oxidation state: in a salt it's usually smaller, and in an alloy it also counts how the atoms share the space.", "Our own script averages the atoms' charges, and gives any maximum of the density on a bond between two like atoms of a non-metal or metalloid to those atoms.", "Electrons between the atoms, as in an electride, count as an atom's unless the density has a maximum there."], "values": {"mean_charges_e": {"Ca": 1.33, "La": 1.32, "Rh": -1.38, "Pd": -1.27}, "mean_basin_volumes_Å3": {"Ca": 14.2, "La": 23.1, "Rh": 27.7, "Pd": 28.7}}, "structure": {"cell": {"a": 4.17, "b": 3.981, "c": 11.292}, "sites": [["Ca", "2a", 0, 0, 0], ["La", "2b", 0.5, 0, 0.2786], ["Rh", "2a", 0, 0, 0.7243], ["Pd", "2b", 0.5, 0, 0.5598]], "relaxed_in": "r²SCAN", "starting_structure": "a calculated one from the Alexandria database"}, "ground_state": {"method": "r²SCAN", "program": "our DFT code", "energy_above_hull_meV_per_atom": 36, "magnetic_order": "none"}, "run_times": {"this_property": ["Our DFT code, r²SCAN single point with Bader charges (4 atoms, 2,304 k-points): 71 s on 4 vCPUs (Intel Xeon)."]}}